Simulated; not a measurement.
{"series": "Ions by the loss of F from SiFIₙ, in the gas", "what_changes": "the number of I ligands, n", "about": "These values are gathered from the members' own records, and the series may have further members that aren't given here. A pair of members is compared in the methods that have both. The methods disagree on it if two put it in opposite orders, each by more than any stated margin, and it's otherwise too close to tell if one is within that margin. Signs are counted likewise. A percentage is null where the mean size is within the margin. Agreement between methods doesn't show that they're right.", "quantities": [{"quantity": "the threshold at 0 K of dissociative attachment, with the electron on what is lost, in eV", "methods_and_checks": ["A threshold is the least energy that an electron has to bring for the parts at rest, with no barrier or resonance calculated, and a negative one means that the step gives out energy. Single points in PySCF, in a triple-zeta basis with diffuse functions (quadruple zeta for CCSD(T)), on ωB97X-D3(BJ) structures, with a shared spin–orbit shift and, unless the value is vertical, zero-point energy. A member may never have been made. Each ion has the lowest form that any start reached. Other isomers weren't searched for, and may lie lower. Thresholds of attachment aren't checked against measurements."], "members": [{"member": "e⁻ + SiF → Si + F⁻", "ωB97M-V": 2.8, "PBE0-D3(BJ)": 2.72, "r²SCAN-D4": 2.75, "B2GP-PLYP-D3(BJ)": 2.68, "CCSD(T)": 2.7}, {"member": "e⁻ + SiFI → SiI + F⁻", "ωB97M-V": 2.88, "PBE0-D3(BJ)": 2.71, "r²SCAN-D4": 2.76, "B2GP-PLYP-D3(BJ)": 2.72, "CCSD(T)": 2.77}, {"member": "e⁻ + SiFI2 → SiI2 + F⁻", "ωB97M-V": 1.26, "PBE0-D3(BJ)": 1.46, "r²SCAN-D4": 1.62, "B2GP-PLYP-D3(BJ)": 1.34, "CCSD(T)": 1.34}, {"member": "e⁻ + SiFI3 → SiI3 + F⁻", "ωB97M-V": 2.85, "PBE0-D3(BJ)": 2.65, "r²SCAN-D4": 2.69, "B2GP-PLYP-D3(BJ)": 2.69, "CCSD(T)": 2.82}], "agreement": {"margin": 0.05, "all methods": {"on_each_member's_sign": {"agree": 4, "disagree": 0}, "on_each_pair's_order": {"agree": 3, "disagree": 1, "too_close_to_tell": 2}}, "PBE0-D3(BJ) against ωB97M-V": {"on_each_member's_sign": {"agree": 4, "disagree": 0}, "on_each_pair's_order": {"agree": 3, "disagree": 0, "too_close_to_tell": 3}, "mean_difference": -0.0625, "mean_absolute_difference_as_percent_of_the_mean_size": 6.6, "mean_absolute_difference_in_changes_between_members_as_percent_of_their_mean_size": 26.3}, "r²SCAN-D4 against ωB97M-V": {"on_each_member's_sign": {"agree": 4, "disagree": 0}, "on_each_pair's_order": {"agree": 3, "disagree": 0, "too_close_to_tell": 3}, "mean_difference": 0.0075, "mean_absolute_difference_as_percent_of_the_mean_size": 7.0, "mean_absolute_difference_in_changes_between_members_as_percent_of_their_mean_size": 33.2}, "B2GP-PLYP-D3(BJ) against ωB97M-V": {"on_each_member's_sign": {"agree": 4, "disagree": 0}, "on_each_pair's_order": {"agree": 3, "disagree": 0, "too_close_to_tell": 3}, "mean_difference": -0.09, "mean_absolute_difference_as_percent_of_the_mean_size": 5.3, "mean_absolute_difference_in_changes_between_members_as_percent_of_their_mean_size": 15.5}, "CCSD(T) against ωB97M-V": {"on_each_member's_sign": {"agree": 4, "disagree": 0}, "on_each_pair's_order": {"agree": 4, "disagree": 0, "too_close_to_tell": 2}, "mean_difference": -0.04, "mean_absolute_difference_as_percent_of_the_mean_size": 3.3, "mean_absolute_difference_in_changes_between_members_as_percent_of_their_mean_size": 13.0}}}, {"quantity": "the threshold at 0 K of dissociative ionisation, in eV", "methods_and_checks": ["A threshold is the least energy that an electron has to bring for the parts at rest, with no barrier or resonance calculated, and a negative one means that the step gives out energy. Single points in PySCF, in a triple-zeta basis with diffuse functions (quadruple zeta for CCSD(T)), on ωB97X-D3(BJ) structures, with a shared spin–orbit shift and, unless the value is vertical, zero-point energy. A member may never have been made. Each ion has the lowest form that any start reached. Other isomers weren't searched for, and may lie lower. The check that follows covers only the members that are marked as within it. On 16 measured thresholds of dissociative ionisation (of halomethanes, three hydrides and three carbonyls), ωB97M-V is off by a mean of 0.25 eV (2.1%), which passes the limit of 3% that was set beforehand, as do its trends."], "members": [{"member": "e⁻ + SiF → Si⁺ + F + 2 e⁻", "ωB97M-V": 14.03, "PBE0-D3(BJ)": 14.14, "r²SCAN-D4": 14.33, "B2GP-PLYP-D3(BJ)": 14.03, "CCSD(T)": 14.16}, {"member": "e⁻ + SiFI → SiI⁺ + F + 2 e⁻", "ωB97M-V": 13.3, "PBE0-D3(BJ)": 13.26, "r²SCAN-D4": 13.4, "B2GP-PLYP-D3(BJ)": 13.23, "CCSD(T)": 13.3}, {"member": "e⁻ + SiFI2 → SiI2⁺ + F + 2 e⁻", "ωB97M-V": 13.36, "PBE0-D3(BJ)": 13.25, "r²SCAN-D4": 13.37, "B2GP-PLYP-D3(BJ)": 13.28, "CCSD(T)": 13.36}, {"member": "e⁻ + SiFI3 → SiI3⁺ + F + 2 e⁻", "ωB97M-V": 13.4, "PBE0-D3(BJ)": 13.17, "r²SCAN-D4": 13.28, "B2GP-PLYP-D3(BJ)": 13.22, "CCSD(T)": 13.36}], "agreement": {"margin": 0.05, "all methods": {"on_each_member's_sign": {"agree": 4, "disagree": 0}, "on_each_pair's_order": {"agree": 3, "disagree": 1, "too_close_to_tell": 2}}, "PBE0-D3(BJ) against ωB97M-V": {"on_each_member's_sign": {"agree": 4, "disagree": 0}, "on_each_pair's_order": {"agree": 3, "disagree": 1, "too_close_to_tell": 2}, "mean_difference": -0.0675, "mean_absolute_difference_as_percent_of_the_mean_size": 0.9, "mean_absolute_difference_in_changes_between_members_as_percent_of_their_mean_size": 48.9}, "r²SCAN-D4 against ωB97M-V": {"on_each_member's_sign": {"agree": 4, "disagree": 0}, "on_each_pair's_order": {"agree": 3, "disagree": 1, "too_close_to_tell": 2}, "mean_difference": 0.0725, "mean_absolute_difference_as_percent_of_the_mean_size": 1.0, "mean_absolute_difference_in_changes_between_members_as_percent_of_their_mean_size": 60.5}, "B2GP-PLYP-D3(BJ) against ωB97M-V": {"on_each_member's_sign": {"agree": 4, "disagree": 0}, "on_each_pair's_order": {"agree": 3, "disagree": 0, "too_close_to_tell": 3}, "mean_difference": -0.0825, "mean_absolute_difference_as_percent_of_the_mean_size": 0.6, "mean_absolute_difference_in_changes_between_members_as_percent_of_their_mean_size": 24.7}, "CCSD(T) against ωB97M-V": {"on_each_member's_sign": {"agree": 4, "disagree": 0}, "on_each_pair's_order": {"agree": 5, "disagree": 0, "too_close_to_tell": 1}, "mean_difference": 0.0225, "mean_absolute_difference_as_percent_of_the_mean_size": 0.3, "mean_absolute_difference_in_changes_between_members_as_percent_of_their_mean_size": 22.9}}}, {"quantity": "the threshold at 0 K of dissociative attachment, with the electron on what remains, in eV", "methods_and_checks": ["A threshold is the least energy that an electron has to bring for the parts at rest, with no barrier or resonance calculated, and a negative one means that the step gives out energy. Single points in PySCF, in a triple-zeta basis with diffuse functions (quadruple zeta for CCSD(T)), on ωB97X-D3(BJ) structures, with a shared spin–orbit shift and, unless the value is vertical, zero-point energy. A member may never have been made. Each ion has the lowest form that any start reached. Other isomers weren't searched for, and may lie lower. Thresholds of attachment aren't checked against measurements."], "members": [{"member": "e⁻ + SiF → Si⁻ + F", "ωB97M-V": 4.85, "PBE0-D3(BJ)": 4.5, "r²SCAN-D4": 4.52, "B2GP-PLYP-D3(BJ)": 4.78, "CCSD(T)": 4.64}, {"member": "e⁻ + SiFI → SiI⁻ + F", "ωB97M-V": 4.8, "PBE0-D3(BJ)": 4.36, "r²SCAN-D4": 4.42, "B2GP-PLYP-D3(BJ)": 4.63, "CCSD(T)": 4.6}, {"member": "e⁻ + SiFI2 → SiI2⁻ + F", "ωB97M-V": 2.89, "PBE0-D3(BJ)": 2.82, "r²SCAN-D4": 3.0, "B2GP-PLYP-D3(BJ)": 2.96, "CCSD(T)": 2.9}, {"member": "e⁻ + SiFI3 → SiI3⁻ + F", "ωB97M-V": 2.83, "PBE0-D3(BJ)": 2.75, "r²SCAN-D4": 2.93, "B2GP-PLYP-D3(BJ)": 2.89, "CCSD(T)": 2.91}], "agreement": {"margin": 0.05, "all methods": {"on_each_member's_sign": {"agree": 4, "disagree": 0}, "on_each_pair's_order": {"agree": 4, "disagree": 0, "too_close_to_tell": 2}}, "PBE0-D3(BJ) against ωB97M-V": {"on_each_member's_sign": {"agree": 4, "disagree": 0}, "on_each_pair's_order": {"agree": 5, "disagree": 0, "too_close_to_tell": 1}, "mean_difference": -0.235, "mean_absolute_difference_as_percent_of_the_mean_size": 6.1, "mean_absolute_difference_in_changes_between_members_as_percent_of_their_mean_size": 17.3}, "r²SCAN-D4 against ωB97M-V": {"on_each_member's_sign": {"agree": 4, "disagree": 0}, "on_each_pair's_order": {"agree": 5, "disagree": 0, "too_close_to_tell": 1}, "mean_difference": -0.125, "mean_absolute_difference_as_percent_of_the_mean_size": 6.0, "mean_absolute_difference_in_changes_between_members_as_percent_of_their_mean_size": 23.8}, "B2GP-PLYP-D3(BJ) against ωB97M-V": {"on_each_member's_sign": {"agree": 4, "disagree": 0}, "on_each_pair's_order": {"agree": 5, "disagree": 0, "too_close_to_tell": 1}, "mean_difference": -0.0275, "mean_absolute_difference_as_percent_of_the_mean_size": 2.4, "mean_absolute_difference_in_changes_between_members_as_percent_of_their_mean_size": 10.7}, "CCSD(T) against ωB97M-V": {"on_each_member's_sign": {"agree": 4, "disagree": 0}, "on_each_pair's_order": {"agree": 4, "disagree": 0, "too_close_to_tell": 2}, "mean_difference": -0.08, "mean_absolute_difference_as_percent_of_the_mean_size": 3.3, "mean_absolute_difference_in_changes_between_members_as_percent_of_their_mean_size": 13.6}}}]}